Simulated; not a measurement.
{"step": "HCO* → CH* + O*", "face": "Rh(111)", "about": "Part of a network of reactions for the thermal atomic layer deposition of Rh on itself. The slab was cut from the crystal at rev-vdW-DF2's lattice (a = 3.811 Å), and is 6.6 Å thick, with its lowest 50% of atoms held. In rev-vdW-DF2's tests of this slab with Cl, CO and an adatom, a finer k-mesh than the energies' moved an energy of adsorption by up to 0.01 eV (0.6%), a wider cell (where the site was the same) by 0.04 eV (2.1%), and more held layers by 0.06 eV (3.0%), where the percentages are of those energies' mean size. The clean slab has no moment in rev-vdW-DF2, but r²SCAN+rVV10 has a magnetic state that is 3 meV an atom lower, which isn't used.", "method": "Plane-wave PAW DFT in our DFT code. rev-vdW-DF2 made the structures and vibrations, from starts that learned potentials proposed, and r²SCAN+rVV10, optB88-vdW and RPBE are single points on those structures. optB88-vdW is close kin to rev-vdW-DF2, so their agreement shows little, and RPBE has no dispersion, so it binds large fragments too weakly. A star marks what is adsorbed. Each fragment is alone in its cell on a clean face, where a film that grows is crowded and rough. Energies are electronic, with no zero-point energy unless they say so. The slab is Rh64, with its lowest 32 atoms held, in a cell of 1.01 nm² by 22.5 Å, with a dipole correction. Its k-mesh is 2×2 shifted for structures and 3×3 shifted for energies, which are extrapolated from a Gaussian smearing of 0.2 eV. Each energy had a search for lower electronic states. rev-vdW-DF2's also tested for a magnet, and the other methods have spin only where it found one. Wavenumbers are with the slab held still, so by the reduced mass the stretch of a bond to one of its atoms is too low, by up to about half where that atom is much the lighter. Reactants and products are each at their lowest found, and apart, from runs that aren't among those timed here. Atoms count as bonded within 1.22 times the sum of their covalent radii plus 0.1 Å, and hollows of different stacking aren't told apart.", "search": "The learned potential PET-MAD began 18 scans and 40 guesses with the bonds half made, and refined the lowest, which it also tried at 24 other places. Another learned potential climbed from 32 copies of the lowest tops. DFT tried 3 of the lowest paths, and a lower one may exist. Moves between sites and conformers are taken to be faster than the step. One calculator jumped between all these structures, which is the likely cause of any warning on its trajectory's energy.", "known_errors": ["Against 15 barriers of small molecules on Ru, Rh, Ir and NiAl, derived from measurements (three are those of functionals that match molecular beams, one of them RPBE), the mean absolute error was 0.41 eV (46% of the mean size) in rev-vdW-DF2, 0.50 (55%) in r²SCAN+rVV10, 0.35 (39%) in optB88-vdW and 0.16 (18%) in RPBE. On average rev-vdW-DF2 put the 7 from the gas 0.56 eV (77%) too low, the 5 splittings on the surface 0.29 eV (31%) too low and the 3 recombinations 0.28 eV (22%) too high. In rev-vdW-DF2, 29 differences between them of over 0.2 eV (0.87 on average) were 58% off, and 86% had the right sign. So rev-vdW-DF2 missed our pass mark (0.2 eV and 25%, with differences under 50% off and 85% right in sign). RPBE met it. Trends between faces are barely tested. No measured case had a halogen, a precursor or a large ligand, or was on Mo or a silicide.", "A random 162 steps were searched again on PET-MAD alone, about three times as hard and from another seed. In rev-vdW-DF2 its top was over 0.1 eV lower (about 14% of a typical barrier) in 24, and that much higher in 11. Only 10 of the lower ones were converged saddles that lead to the products, and those were at most 0.5 eV lower.", "As a test of the program alone, VASP made r²SCAN+rVV10 single points on the same structures for 1099 steps of smaller fragments without spin. Its barriers differed from our DFT code's by a mean 0.004 eV (0.6% of their mean size), and by at most 0.03."], "outcome": "The top is a saddle that was converged on DFT's forces, with a negative curvature along its mode. DFT relaxations from its two sides gave the structures before and after it. Those could stop at 0.05 eV/Å, so either may be a shelf and no true minimum.", "top_above_the_reactants_eV": {"rev-vdW-DF2": 1.28, "r²SCAN+rVV10": 1.32, "optB88-vdW": 1.32, "RPBE": 1.38, "range": "0.10 eV, 8% of their mean size (0.04 eV without RPBE)"}, "reaction_energy_eV": {"rev-vdW-DF2": -0.4, "r²SCAN+rVV10": -0.52, "optB88-vdW": -0.36, "RPBE": -0.28, "range": "0.24 eV, 62% of their mean size (0.16 eV without RPBE)", "signs": "agree"}, "rates": {"about": "By transition-state theory, at kT/h over the highest in free energy of the top and the two sides, with no tunnelling, diffusion or count of equivalent paths. Where two fragments meet, a constant is per site, and is to be multiplied by both coverages. The adsorbate's atoms vibrate harmonically on a rigid slab, with imaginary modes and those under 50 cm⁻¹ raised to that, which understates the entropy of what is loosely bound.", "°C": [200, 300, 400], "forward": {"rev-vdW-DF2_zero_point_change_to_the_top_eV": -0.05, "rev-vdW-DF2_prefactor_over_the_top_at_300_°C_per_s": "5.4e+12", "log10_rate_constant_per_s": {"rev-vdW-DF2": [-0.4, 1.9, 3.5], "r²SCAN+rVV10": [-0.9, 1.5, 3.2], "optB88-vdW": [-0.9, 1.5, 3.2], "RPBE": [-1.5, 1.0, 2.8], "range": [1.1, 0.9, 0.7], "range_without_RPBE": [0.5, 0.4, 0.3]}}, "backward": {"rev-vdW-DF2_zero_point_change_to_the_top_eV": -0.02, "rev-vdW-DF2_prefactor_over_the_top_at_300_°C_per_s": "1.4e+13", "log10_rate_constant_per_s": {"rev-vdW-DF2": [-4.6, -1.5, 0.7], "r²SCAN+rVV10": [-6.3, -2.9, -0.4], "optB88-vdW": [-4.6, -1.5, 0.7], "RPBE": [-4.4, -1.3, 0.9], "range": [1.9, 1.6, 1.3], "range_without_RPBE": [1.7, 1.4, 1.1]}}}, "in_rev-vdW-DF2": {"apart": {"HCO*": "C to 2 Rh; O to 1 Rh", "CH*": "C to 3 Rh", "O*": "O to 3 Rh"}, "along_the_path": {"before": {"eV_against_the_top_on_the_structures_mesh": -1.17, "parting_C1–O3_Å": 1.29, "bonded": "C to 2 Rh; O to 1 Rh"}, "top": {"eV_against_the_top_on_the_structures_mesh": 0.0, "parting_C1–O3_Å": 1.81, "bonded": "C to 3 Rh; O to 2 Rh"}, "after": {"eV_against_the_top_on_the_structures_mesh": -1.46, "parting_C1–O3_Å": 2.93, "bonded": "C to 3 Rh; O to 3 Rh"}}, "at_the_top": {"bonds_to_the_slab_Å": {"C1–Rh(s)": [1.94, 2.02, 2.19], "O3–Rh(s)": [2.0, 2.04]}, "own_bonds_Å": {"C1–H2": 1.1}, "bader_charge_e": -0.74, "bader_charges_e": {"C1": -0.17, "H2": 0.12, "O3": -0.68}, "work_function_eV": {"clean": 5.43, "with_it": 5.37}, "d_band_centre_of_the_bonded_atoms_when_clean_eV": -1.77, "largest_move_of_a_slab_atom_Å": 0.14, "wavenumbers_cm-1": "553i 162 309 429 477 567 728 926 3005", "structure_Å": "C1 0.00 0.00 1.31; H2 0.25 -0.12 2.37; O3 -1.77 0.23 1.59; Rh(s) 1.53 -0.96 0.08; Rh(s) 0.22 1.45 0.04; Rh(s) -1.23 -1.05 0.10; Rh(s) -2.51 1.37 0.12"}}, "run_times": ["a search for a fragment's poses with the learned potential PET-MAD (67 atoms): 134 s on 16 vCPUs (AMD EPYC).", "a search for a step's saddles with the learned potential PET-MAD (67 atoms): 258 s on 16 vCPUs (AMD EPYC).", "rev-vdW-DF2 search for a saddle and its ends in our DFT code, with the learned potential PET-MAD choosing the steps, 2 runs (67 atoms): 289 to 540 s each on 16 vCPUs (AMD EPYC).", "rev-vdW-DF2 relaxation of a slab in our DFT code (64 atoms): 27 s on 16 vCPUs (AMD EPYC).", "rev-vdW-DF2 single point on a slab in our DFT code, with a search for lower electronic states, 3 runs (64 to 67 atoms): 21 to 254 s each on 16 vCPUs (AMD EPYC).", "r²SCAN+rVV10 single point on a slab in our DFT code, with a search for lower electronic states, 2 runs (64 to 67 atoms): 103 to 126 s each on 16 vCPUs (AMD EPYC).", "optB88-vdW single point on a slab in our DFT code, with a search for lower electronic states, 2 runs (64 to 67 atoms): 43 to 54 s each on 16 vCPUs (AMD EPYC).", "RPBE single point on a slab in our DFT code, with a search for lower electronic states, 2 runs (64 to 67 atoms): 26 to 35 s each on 16 vCPUs (AMD EPYC).", "searches for saddles and their ends with a learned potential, and not DFT (67 atoms): 13 s on one shared H100.", "rev-vdW-DF2 force constants of an adsorbate by finite differences in our DFT code (67 atoms): 261 s on 16 vCPUs (AMD EPYC)."]}